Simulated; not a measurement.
{"formula": "Ni(NO3)2", "space_group": "R-3", "property": "Bader charges", "method": {"name": "r²SCAN+U (U = 2.4 eV on Ni), with Bader's analysis of the density", "program": "our DFT code", "known_error": "In our tests on over 100 crystals, our DFT code's and VASP's mean charges of an element differed by 0.01 e in the median, and by about 0.3 e at most, in perchlorates, where our DFT code's match a calculation with all the electrons."}, "notes": ["A Bader charge is not an oxidation state: in a salt it's usually smaller, and in an alloy it also counts how the atoms share the space.", "Our own script averages the atoms' charges, and gives any maximum of the density on a bond between two like atoms of a non-metal or metalloid to those atoms.", "The remaining notes are on the crystal's structure and ground state.", "In our tests on oxides of divalent Mn or Ni, the gap in r²SCAN with a U was mostly too narrow, by up to 1.8 eV.", "r²SCAN+U can choose the wrong magnetic order, or give one to a crystal that really has none."], "caution": "The crystal's structure or ground state is in some doubt; see the notes after the results.", "structure": {"cell": {"a": 10.371, "c": 12.689}, "sites": [["Ni", "3a", 0, 0, 0], ["Ni", "9e", 0.5, 0, 0], ["N", "6c", 0, 0, 0.3334], ["N", "18f", 0.0449, 0.2758, 0.1162], ["O", "18f", 0.0109, 0.6368, 0.6207], ["O", "18f", 0.0063, 0.883, 0.6666], ["O", "18f", 0.0331, 0.6037, 0.1425], ["O", "18f", 0.068, 0.1686, 0.1125]], "relaxed_in": "r²SCAN+U (U = 2.4 eV on Ni)", "starting_structure": "a calculated one from the Open Quantum Materials Database"}, "values": {"mean_charges_e": {"Ni": 1.44, "N": 0.93, "O": -0.55}, "mean_basin_volumes_Å3": {"Ni": 9.2, "N": 5.7, "O": 12.8}}, "ground_state": {"method": "r²SCAN+U", "program": "our DFT code", "energy_above_hull_meV_per_atom": 0, "magnetic_order": "ferromagnetic", "kind_of_order_is_decided_in_this_method": false}, "notes_on_the_results": {"notes": ["The remaining notes are on the crystal's structure and ground state.", "The magnetic order is undecided, since the lowest states are too close to rank with confidence.", "The gap depends on the order: in r²SCAN+U and on the same k-points, another state, with opposed spins and no net moment, has a gap that is 0.15 eV wider."]}, "run_times": {"this_property": ["Our DFT code, r²SCAN+U single point with Bader charges (36 atoms, 128 k-points, spin-polarised): 60 s on 16 vCPUs (AMD EPYC)."]}}